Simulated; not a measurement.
{"formula": "RbZn2F6", "space_group": "P-31m", "property": "relaxed structure and formation energy", "method": {"name": "r²SCAN", "program": "dft", "known_error": "On oxides and halides in our tests, it missed measured formation enthalpies by 0.07 eV per atom and volumes by 1% on average. Its competing phases and elements may have used any of our builds. Put on one zero, their energies agreed within 0.13 meV per atom in nine of ten, but about one magnetic run in fifty ended in another state."}, "notes": ["A learned potential took the relaxation's first steps, and DFT finished it. No distortion of lower symmetry was looked for, except any that an order of spins or orbitals brings, so the crystal may be unstable against one.", "The hull is built from a list of measured and predicted phases of these elements, in the same method. Most of those were relaxed by a learned potential and then loosely by DFT, which in a few left the potential's cell as it was.", "The formation energy is relative to bcc Rb, hcp Zn and F₂ molecules.", "Without a U, r²SCAN can turn an insulating oxide or halide with moments into a metal.", "r²SCAN can give a metal moments that are too large, or that the real one lacks, and can choose the wrong order."], "caution": "Some of these results are doubtful; see the notes after them.", "structure": {"cell": {"a": 5.289, "c": 6.062}, "sites": [["Rb", "1a", 0, 0, 0], ["Zn", "2d", "1/3", "2/3", 0.5], ["F", "6k", 0.3888, 0, 0.3174]], "relaxed_in": "r²SCAN", "before_relaxation": {"source": "a calculated one from the Alexandria database", "space_group": "P-31m", "cell": {"a": 5.41, "c": 6.07}, "sites": [["Rb", "1a", 0, 0, 0], ["Zn", "2d", "1/3", "2/3", 0.5], ["F", "6k", 0.3899, 0, 0.3138]]}}, "values": {"formation_energy_eV_per_atom": -2.414, "energy_above_hull_meV_per_atom": 42, "cohesive_energy_eV_per_atom": 3.41, "band_gap_eV": 0.0, "states_at_fermi_level_per_eV_per_atom": 0.44, "unenhanced_sommerfeld_coefficient_mJ_per_K2_per_mol_of_atoms": 1.04, "density_g_per_cm3": 3.73, "volume_Å3_per_atom": 16.32, "magnetic_order": "ferromagnetic", "kind_of_order_is_decided_in_this_method": false, "net_moment_μB_per_formula_unit": 1.0, "dimensions_of_bonding": 3, "is_polar": false, "nearest_neighbours_Å": {"Zn–F": 1.98, "Rb–F": 2.82}, "neighbours": {"Rb": "6 F at 2.82 Å [RbF₆ octahedron, angles 78 to 102°]", "Zn": "6 F at 1.98 Å [ZnF₆ octahedron, angles 79 to 100°]", "F": "2 Zn at 1.98 Å (101° apart) and 1 Rb at 2.82 Å"}, "shortest_distances_of_other_pairs_Å": {"Zn–Zn": 3.05}, "lowest_mixture_of_other_formulas": [{"formula": "RbZnF3", "space_group": "Pm-3m", "share_of_atoms": 0.556, "formation_energy_eV_per_atom": -2.817, "structure_is_by_analogy": true}, {"formula": "ZnF2", "space_group": "P4_2/mnm", "share_of_atoms": 0.333, "formation_energy_eV_per_atom": -2.591, "structure_is_from": "the Materials Project"}, {"formula": "F2", "space_group": "C2/c", "share_of_atoms": 0.111, "formation_energy_eV_per_atom": -0.048, "structure_is_from": "the Materials Project"}], "energy_above_that_mixture_meV_per_atom": 20}, "notes_on_the_results": {"notes": ["The states at the Fermi level are averaged over about 0.1 eV. Its bands overlap so little that this average may be what gives it most of them, so they and the Sommerfeld coefficient are only rough.", "Through its 6 F, Zn shares edges with 3 Zn. That count leaves out Rb.", "The crystal lies 42 meV per atom above another structure of this formula, one built by analogy with a form of RbFe₂F₆, in space group Pnma. That structure has a formation energy of −2.456 eV per atom and 14.4 Å³ per atom, and is listed with 36 atoms in its primitive cell. On its own mesh of k-points, that structure's gap is zero in r²SCAN (a full calculation may find another magnetic order, and a gap that differs by about 1 eV).", "The relaxed crystal is itself among the listed phases, one from Alexandria.", "The magnetic order is undecided, since the lowest states are too close to rank with confidence.", "The Zn ions lie on a symmetry axis and, by a rough count from the net moment, may have their d level partly filled. Uniform strains that split it led to no clearly lower state, but no run started from a Jahn–Teller distortion that alternates from ion to ion. So r²SCAN could have missed a gap that needs such a distortion, or an order of the orbitals or charges.", "Any gap is under 0.05 eV, as the valence and conduction bands touch or nearly do."]}, "run_times": {"relaxation_and_ground_state": ["The learned potential PET-MAD, first guess at the structure, which DFT may not use (9 atoms): 17 s on 4 vCPUs (AMD EPYC).", "r²SCAN single point, 13 runs: from 9 s (9 atoms, 150 k-points, light settings) to 29 s (9 atoms, 81 k-points, spin-polarised, light settings) on 4 vCPUs (Intel Xeon), summing to 3.8 min.", "r²SCAN single point, 7 runs (spin-polarised): from 6 s (18 atoms, 90 k-points, light settings) to 13 s (18 atoms, 324 k-points) on 16 vCPUs (AMD EPYC), summing to 69 s.", "r²SCAN relaxation (9 atoms, 7×7×7 k-mesh, spin-polarised, 5 steps): 16 s on 16 vCPUs (AMD EPYC).", "r²SCAN single point with band energies, 2 runs (9 atoms, 648 k-points, spin-polarised): 8 s (bands at 10 k-points) and 12 s (bands at 185 k-points) on 16 vCPUs (AMD EPYC).", "Together these used 44 vCPU-minutes."]}}